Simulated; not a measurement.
{"formula": "YNp5P6", "space_group": "C2/m", "property": "orbital make-up of the electronic states", "method": {"name": "r²SCAN, with Löwdin's projections of the states", "program": "our DFT code", "known_error": "In our tests on 61 crystals, our DFT code and VASP agreed within 0.05 eV on a centre and 1 point on a share nine times in ten, but another choice of orbitals often changes a share by 10 to 60% of itself, and typically moves a centre by 0.1 eV, or by 0.3 for an early metal's d and 0.7 for a metal's p."}, "notes": ["Our DFT code projects the states on free atoms' orbitals, made orthogonal by Löwdin's method, and our own script averages over energy, so counts and shares are approximate.", "A shell's centre is the mean energy of the middle 80% of its filled states, over all its element's atoms, and its marks are the means around their 10% and 90% points. Its count includes its share of the bonds, so a formally empty shell has one too.", "Energies are from the Fermi level, and states are counted down to −12 eV, or −17 for Y 4d, Np 6d and P 3p. A shell may have gaps between its marks, so its centre is a mean and needn't be a level. Weight in a distant band can pull a mark far out, and the centre too.", "In reality the 5f states of Np are much changed by spin–orbit coupling and by correlation, which are left out, so their figures are only a rough guide.", "Densities of states are of both spins, and are converged to about 5%, except beside narrow peaks and in dips. Those at the Fermi level are averaged over about 0.1 eV, so beside a steep edge they take in its tail.", "The rest of the states lies in shells that aren't named, such as most elements' outer s, or in no orbital, as between the atoms. Most metals' empty p shells aren't projected on, so their neighbours' counts and shares take in part of that weight.", "The d shells of Y and Np are wide enough to take in part of the neighbours' states, so their weight in the filled states and at the Fermi level can be too high.", "The remaining notes are on the crystal's structure and ground state.", "A partly filled 5f shell has several states in r²SCAN, and a calculation can end in one that is up to 0.1 eV per atom above the lowest, with another gap and another ranking of the magnetic orders. In our tests, r²SCAN's volumes for metals with moments on uranium, plutonium or americium ran from 6% too small to 15% too large.", "The ground state's moments on neptunium are the spins alone, without the orbital moments that spin–orbit coupling brings. The real moments on neptunium, and their order, may be quite different, and in many such metals they vanish.", "DFT can miss strong correlation in the 5f bands of neptunium, so the real states at the Fermi level may be quite different.", "r²SCAN can give a metal moments that are too large, or that the real one lacks, and can choose the wrong order."], "values": {"filled_shells": {"Y 4d": {"electrons_per_atom": 1.9, "centre_eV": null, "lower_mark_eV": null, "upper_mark_eV": -0.7}, "Np 6d": {"electrons_per_atom": 2.3, "centre_eV": null, "lower_mark_eV": null, "upper_mark_eV": -0.9}, "Np 5f": {"electrons_per_atom": 4.1, "centre_eV": -0.79, "lower_mark_eV": -1.9, "upper_mark_eV": -0.4}, "P 3p": {"electrons_per_atom": 3.7, "centre_eV": -2.54, "lower_mark_eV": -3.9, "upper_mark_eV": -1.6}}, "states_at_the_fermi_level_per_eV_per_atom": 0.23, "mean_states_per_eV_per_atom_in_ranges_from_the_fermi_level": {"−1.5 to 0 eV": 1.19, "−0.3 to 0 eV": 0.45, "0 to 0.3 eV": 0.18, "0 to 1.5 eV": 0.89}, "shares_at_the_fermi_level_percent": {"Np 5f": 46, "Np 6d": 33, "P 3p": 12, "Y 4d": 7, "the rest": 2}, "states_at_the_fermi_level_per_eV_per_atom_of_its_element": {"Y 4d": 0.21, "Np 6d": 0.18, "Np 5f": 0.26, "P 3p": 0.053}}, "structure": {"cell": {"a": 6.973, "b": 12.302, "c": 7.087, "beta": 109.84}, "sites": [["Y", "2a", 0, 0, 0], ["Np", "2d", 0, 0.5, 0.5], ["Np", "4g", 0, 0.3326, 0], ["Np", "4h", 0, 0.166, 0.5], ["P", "4i", 0.2505, 0, 0.7509], ["P", "8j", 0.2499, 0.3338, 0.7509]], "relaxed_in": "r²SCAN", "starting_structure": "a calculated one from the Alexandria database"}, "ground_state": {"method": "r²SCAN", "program": "our DFT code", "energy_above_hull_meV_per_atom": 0, "magnetic_order": "ferromagnetic"}, "notes_on_the_results": {"notes": ["Part of Y 4d lies far down, among the s bands, which pull its lower mark down to −8.4 eV, and can pull its centre too, which comes out at −2.75 eV, so neither is given as a value.", "Part of Np 6d lies far down, among the s bands, which pull its lower mark down to −9.8 eV, and can pull its centre too, which comes out at −3.27 eV, so neither is given as a value.", "Within 1.5 eV of the Fermi level the density of states, per eV and atom and averaged over about 0.1 eV, is highest (2.80) at −0.85 eV. It stays above half of that from −0.97 to −0.43 eV. Within 1.5 eV of the Fermi level it is lowest (0.16) at +0.15 eV.", "The remaining notes are on the crystal's structure and ground state.", "Spin–orbit coupling takes the ground state's density of states at the Fermi level from 0.23 to 0.32 per eV per atom."]}, "run_times": {"this_property": ["Our DFT code, r²SCAN single point with density of states (12 atoms, 6×6×6 k-mesh, 1,440-point k-mesh for the density of states, spin-polarised): 3.8 min on 16 vCPUs (AMD EPYC)."]}}